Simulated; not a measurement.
{"formula": "Sr2Rh4SnSb3", "space_group": "P-4m2", "property": "Mössbauer parameters", "of": {"nucleus": "121Sb"}, "method": {"name": "r²SCAN", "program": "dft", "known_error": "In our tests its isomer shifts missed 16 measured ones by 0.5 mm/s on average, and its quadrupole couplings missed 83 measured ones of various elements, three of them Sb's, by 10% in the median."}, "notes": ["The parameters are for atoms at rest. Velocities are for the γ ray of 37.13 keV. The coupling is eQVzz, for the ground level's tabulated quadrupole moment Q of −543 mb (Stone, IAEA, INDC(NDS)-0833, 2021). A site's number counts its element's sites in the structure's order.", "The hyperfine field rests on the calculated magnetic order, leaves out its orbital and dipolar parts, and isn't given as a value. At Sb in Pd₂MnSb it was 15% too large (Phys. Rev. C 13, OSTI 7362589).", "The isomer shift is against InSb, from the density at the nucleus by a straight line that is fitted to the measured shifts of 16 sites. In our tests that line put InSb itself at +0.47 mm/s, and not at zero. How well it ranks similar crystals hasn't been tested.", "Spin–orbit coupling is left out, which can move the gradients at and beside Sn and Sb. In our tests it moved some heavy elements' by next to nothing, and Bi's in Bi₂Se₃ by over half.", "The gradients are those of the magnetic state, whose order, uneven filling of the orbitals or slight distortion can give a site a gradient or an asymmetry that the structure's symmetry forbids."], "caution": "The crystal's structure or ground state is in some doubt; see the notes after the results.", "values": {"sites": {"Sb1": {"isomer_shift_mm_per_s": 1.62, "quadrupole_coupling_mm_per_s": 6.47, "Vzz_1e21_V_per_m2": -14.8, "asymmetry": 0, "Vzz_axis": "along c", "contact_hyperfine_field_T": null}, "Sb2": {"isomer_shift_mm_per_s": 1.77, "quadrupole_coupling_mm_per_s": 1.91, "Vzz_1e21_V_per_m2": -4.36, "asymmetry": 0.3, "Vzz_axis": "along c (towards a neighbouring Rh)", "contact_hyperfine_field_T": null}}, "mean_isomer_shift_mm_per_s": 1.72}, "structure": {"cell": {"a": 4.529, "c": 10.736}, "sites": [["Sr", "2g", 0, 0.5, 0.2484], ["Rh", "1a", 0, 0, 0], ["Rh", "1b", 0.5, 0.5, 0], ["Rh", "2g", 0, 0.5, 0.6282], ["Sn", "1c", 0.5, 0.5, 0.5], ["Sb", "1d", 0, 0, 0.5], ["Sb", "2g", 0, 0.5, 0.8722]], "relaxed_in": "r²SCAN", "starting_structure": "a calculated one from the Alexandria database"}, "ground_state": {"method": "r²SCAN", "program": "dft", "energy_above_hull_meV_per_atom": 0, "magnetic_order": "ferromagnetic", "kind_of_order_is_decided_in_this_method": false}, "notes_on_the_results": {"notes": ["At Sb1 the calculation gives a contact hyperfine field of −0.4 T, counted as positive along the crystal's net spin moment.", "At Sb2 the calculation gives a contact hyperfine field of +4.3 T, counted as positive along the crystal's net spin moment.", "By Löwdin's projections, Sb1's valence shell holds 1.47 s and 3.33 p electrons, of which the p orbital along the axis of Vzz holds 1.24 electrons, and the two across it 1.05 each on average; Sb2's valence shell holds 1.47 s and 3.39 p electrons, of which the p orbital along the axis of Vzz holds 1.13 electrons, and the two across it 1.13 each on average. These counts move charge from anions to cations, so they compare only between sites with like neighbours, and to about 0.03 electron. In our tests an imbalance of under 0.2 electron followed the gradient poorly. In a few test crystals an s electron was worth about −19 mm/s of shift, and a p electron +1.", "The remaining notes are on the crystal's structure and ground state.", "The magnetic order is undecided, since the lowest states are too close to rank with confidence. DFT often gives a metal weak moments that the real one lacks, so this one's may not be real."]}, "run_times": {"this_property": ["r²SCAN single point with electric field gradients, 2 runs (10 atoms, spin-polarised): 63 s (784 k-points) and 98 s (1,800 k-points) on 16 vCPUs (AMD EPYC).", "r²SCAN single point (10 atoms, 512 k-points, spin-polarised): 63 s on 16 vCPUs (AMD EPYC).", "Together these used 60 vCPU-minutes."]}}